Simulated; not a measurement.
{"fragment": "Al", "formula": "Al", "face": "θ-CuAl₂(101)", "about": "Part of a network of reactions for the thermal atomic layer deposition of CuAl2 on itself. The slab was cut from the crystal at rev-vdW-DF2's lattice (a = 6.044, c = 4.870 Å), and is 6.3 Å thick, with its lowest 42% of atoms held and Al and Cu outermost. In rev-vdW-DF2 its surface energy is 20% above that of the lowest face that was tried, (001), at chemical potentials midway between those of the film's equilibria with its two neighbouring solids. In rev-vdW-DF2's tests of this slab with Cl, CO and an adatom, a finer k-mesh than the energies' moved an energy of adsorption by up to 0.03 eV (2.5%), a wider cell (where the site was the same) by 0.01 eV (1.1%), and more held layers by 0.11 eV (10.4%), where the percentages are of those energies' mean size. By rev-vdW-DF2's static energies this ending would take up more Al even at the film's Al-poor limit, so a lone fragment here binds to a face that would probably be partly covered. The film is taken to be this form of the crystal, though it may grow in another, or be amorphous.", "method": "Plane-wave PAW DFT. rev-vdW-DF2 made the structures and vibrations, from starts that learned potentials proposed, and r²SCAN+rVV10, optB88-vdW and RPBE are single points on those structures. optB88-vdW is close kin to rev-vdW-DF2, so their agreement shows little, and RPBE has no dispersion, so it binds large fragments too weakly. A star marks what is adsorbed. Each fragment is alone in its cell on a clean face, where a film that grows is crowded and rough. Energies are electronic, with no zero-point energy unless they say so. The slab is Al48Cu24, with its lowest 30 atoms held, in a cell of 1.41 nm² by 20 Å, with a dipole correction. Its k-mesh is 2×2 shifted for structures and 3×3 shifted for energies, which are extrapolated from a Gaussian smearing of 0.2 eV. Each energy had a search for lower electronic states. rev-vdW-DF2's also tested for a magnet, and the other methods have spin only where it found one. Free molecules and solids were relaxed in rev-vdW-DF2 too, in cells and meshes of their own, and each method has one cutoff for them and the slab. Atoms count as bonded within 1.22 times the sum of their covalent radii plus 0.1 Å, and hollows of different stacking aren't told apart. Wavenumbers are with the slab held still, so by the reduced mass the stretch of a bond to one of its atoms is too low, by up to about half where that atom is much the lighter.", "search": "The learned potential PET-MAD relaxed 32 starts, which were made by docking it at random sites. Another learned potential relaxed 48 more starts. DFT relaxed 1 of the proposed structures.", "known_errors": ["Against 9 binding energies of H, O and small molecules on Ru, Rh and Ir, derived from measurements, the mean absolute error was 0.33 eV (29% of the mean size) in rev-vdW-DF2, 0.49 (43%) in r²SCAN+rVV10, 0.33 (29%) in optB88-vdW and 0.29 (25%) in RPBE. In rev-vdW-DF2, all of them were too strong. RPBE's error is mostly that of NH₃ and two alkanes, which it binds too weakly or not at all. In rev-vdW-DF2, 7 differences between them of over 0.2 eV (0.61 on average) were 25% off, and 100% had the right sign. So rev-vdW-DF2 missed our pass mark (0.2 eV and 25%, with differences under 50% off and 85% right in sign). Trends between faces are barely tested. No measured case had a halogen, a precursor or a large ligand, or was on Mo or a compound.", "A random 75 early fragments were searched again, about three times as hard and from another seed. In rev-vdW-DF2 that found a state over 0.1 eV lower (3% of a mean formation energy) in 6 of them, by at most 0.8 eV. The larger ones among them had had about 50 to 65 starts on PET-MAD, where later ones have 112."], "formation_energy_eV": {"reaction": "Al(solid) → Al*", "rev-vdW-DF2": 0.02, "r²SCAN+rVV10": -0.05, "optB88-vdW": 0.02, "RPBE": 0.04, "range": "0.09 eV, of values near zero (0.07 eV without RPBE)", "signs": "differ, but only by RPBE's"}, "in_rev-vdW-DF2": {"bonded": "Al to 5 Al and 1 Cu", "bonds_to_the_slab_Å": {"Al1–Cu(s)": [2.53], "Al1–Al(s)": [2.7, 2.75, 2.78, 2.87, 2.89]}, "bader_charge_e": 0.23, "work_function_eV": {"clean": 4.6, "with_it": 4.5}, "d_band_centre_of_the_bonded_atoms_when_clean_eV": -3.3, "largest_move_of_a_slab_atom_Å": 0.16, "wavenumbers_cm-1": "158 171 235", "structure_Å": "Al1 0.00 0.00 0.72; Al(s) 0.32 0.40 -1.99; Al(s) -1.68 1.87 -0.68; Al(s) 1.38 -2.07 -0.74; Cu(s) 2.32 0.27 -0.24; Al(s) 1.04 2.47 -0.02; Al(s) -2.10 -1.54 0.01"}, "run_times": ["a search for a fragment's poses with the learned potential PET-MAD (73 atoms): 51 s on 16 vCPUs (AMD EPYC).", "relaxations with a learned potential, and not DFT (73 atoms): 7 s on one shared H100.", "rev-vdW-DF2 relaxation of a slab, 2 runs (72 to 73 atoms): 41 to 53 s each on 16 vCPUs (AMD EPYC, Intel Xeon).", "rev-vdW-DF2 single point on a slab, with a search for lower electronic states, 3 runs (72 to 73 atoms): 13 to 301 s each on 16 vCPUs (AMD EPYC, Intel Xeon).", "r²SCAN+rVV10 single point on a slab, with a search for lower electronic states, 2 runs (72 to 73 atoms): 100 to 148 s each on 16 vCPUs (AMD EPYC, Intel Xeon).", "optB88-vdW single point on a slab, with a search for lower electronic states, 2 runs (72 to 73 atoms): 34 to 154 s each on 16 vCPUs (AMD EPYC, Intel Xeon).", "RPBE single point on a slab, with a search for lower electronic states, 2 runs (72 to 73 atoms): 19 to 50 s each on 16 vCPUs (AMD EPYC, Intel Xeon).", "rev-vdW-DF2 force constants of an adsorbate by finite differences in the DFT code (73 atoms): 53 s on 16 vCPUs (AMD EPYC)."]}